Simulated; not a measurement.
{"formula": "NaLiPbCl4", "space_group": "Imma", "property": "refractive index and optical absorption", "method": {"name": "r²SCAN+rVV10 by independent particles, moved to HSE06's gap, without excitons, local fields, phonons or spin–orbit coupling", "program": "dft", "known_error": "In our tests on 54 crystals with direct gaps over 1.2 eV, it missed the refractive index measured below the gap by 3% on average, while Abbe numbers were about a quarter too high, and absorption near the edge was often only half the measured."}, "notes": ["If p, d or f levels of Pb form a band edge, spin–orbit coupling mixes them, which can brighten a weak or forbidden transition, though not one that parity forbids, and can shrink the spread between polarisations.", "The onsets share the error of HSE06's gap. In our tests on ten halides of Tl or Pb, HSE06 without spin–orbit coupling missed the measured gap by 0.3 eV on average, either way.", "In our tests on five halides of Tl or Pb, HSE06's gap with the coupling was 0.4 to 1.0 eV narrower than the measured one.", "Coordinates of k are in the reciprocal axes of the conventional cell.", "The remaining notes are on the crystal's structure and ground state.", "Without spin–orbit coupling, the gap in r²SCAN+rVV10 of a halide of Tl or Pb is typically about 10% too narrow.", "With spin–orbit coupling a gap in r²SCAN+rVV10 is usually too narrow, so it needn't be nearer the real one than the gap without."], "caution": "Some of these results are doubtful; see the notes after them.", "values": {"refractive_index_at_long_wavelengths": 1.82, "electronic_permittivity": 3.32, "refractive_index_at_589_nm": 1.87, "refractive_index_at_589_nm_by_polarisation": {"along a": 1.86, "along b": 1.86, "along c": 1.88}, "birefringence_at_long_wavelengths": 0.019, "birefringence_at_589_nm": 0.022, "abbe_number": 26, "onset_of_direct_absorption_at_1_per_μm_eV": 4.81, "onset_above_band_gap_eV": 0.32, "onset_of_direct_absorption_at_10_per_μm_eV": 5.08, "direct_absorption_at_589_nm_per_μm": 0, "efficiency_of_an_ideal_solar_cell_0.5_μm_thick_by_direct_absorption_percent": 0.0}, "structure": {"cell": {"a": 7.827, "b": 8.139, "c": 11.246}, "sites": [["Na", "4c", 0.25, 0.25, 0.25], ["Li", "4e", 0, 0.25, 0.6389], ["Pb", "4a", 0, 0, 0], ["Cl", "8h", 0, 0.0055, 0.2543], ["Cl", "8i", 0.238, 0.25, 0.4983]], "relaxed_in": "r²SCAN+rVV10", "starting_structure": "a calculated one from the Alexandria database"}, "ground_state": {"method": "r²SCAN+rVV10", "program": "dft", "energy_above_hull_meV_per_atom": 60, "magnetic_order": "none"}, "notes_on_the_results": {"notes": ["Every transition is moved up by 0.58 eV, which makes the least direct gap 4.77 eV, as in HSE06. The band gap in HSE06 is 4.49 eV, and without phonons nothing is absorbed between the two.", "The transition across r²SCAN+rVV10's least direct gap, at the zone-boundary point k = (0, 0, 1), is weak: its Kane energy 2|p|²/m is 0.63 eV, as a mean over polarisations (0.00 along a, 1.9 along b and 0.00 along c). The first transition at that point whose mean Kane energy is 1 eV or more lies 1.29 eV higher.", "Some polarisation reaches 1 per μm at 4.77 eV, and at 4.92 eV all of them do, a spread of 0.15 eV. By axis, it is first reached at 4.92 eV along a, 4.77 eV along b and 4.92 eV along c.", "Up to 12 eV, the mean ε₂, smoothed by 0.1 eV, has peaks of 1.7 at 5.5 eV and 6.1 at 6.1 eV.", "Spin–orbit coupling, which is left out, narrows the least direct gap by 0.45 eV, and may move the onsets by as much."]}, "run_times": {"this_property": ["HSE06 single point with band energies (14 atoms, 16 k-points, bands at 4 k-points): 21 s on 16 vCPUs (Intel Xeon).", "r²SCAN+rVV10 single point with independent-particle optics (14 atoms, 48 k-points, 120 bands, k·p interpolation between the k-points): 74 s on 4 vCPUs (Intel Xeon).", "r²SCAN+rVV10 single point with independent-particle optics (14 atoms, 48 k-points, 1 k-point for the optics, 33 empty bands): 44 s on 4 vCPUs (Intel Xeon).", "Together these used 13 vCPU-minutes."]}}